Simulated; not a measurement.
{"formula": "LaUTiO6", "space_group": "P-31c", "property": "orbital make-up of the electronic states", "method": {"name": "r²SCAN+U (U = 1 eV on uranium and 1.4 eV on Ti), with Löwdin's projections of the states", "program": "dft", "known_error": "We haven't tested it with a U on an f shell, and without a U another choice of orbitals often changes a share by 10 to 60% of itself, and typically moves a centre by 0.1 eV, or by 0.3 for an early metal's d and 0.7 for a metal's p."}, "notes": ["The DFT code projects the states on free atoms' orbitals, made orthogonal by Löwdin's method, and our own script averages over energy, so counts and shares are approximate.", "A shell's centre is the mean energy of the middle 80% of its filled states, over all its element's atoms, and its marks are the means around their 10% and 90% points. Its count includes its share of the bonds, so a formally empty shell has one too.", "What a shell has below the lowest energy that is counted, as in the 2s bands of N, O and F, is left out, so its count can be short.", "Energies are from the valence-band top, and states are counted down to −12 eV. A shell may have gaps between its marks, so its centre is a mean and needn't be a level. Weight in a distant band can pull a mark far out, and the centre too.", "The U lowers the filled states of the shell that it acts on and raises the empty ones, so these figures depend on its size.", "In reality the 5f states of U are much changed by spin–orbit coupling and by correlation, which are left out, so their figures are only a rough guide.", "The shares of the highest filled and the lowest empty state are means over any states that are degenerate with them. Those within 0.3 eV can differ, since a flatter band nearby can outweigh that state.", "The rest of the states lies in shells that aren't named, such as most elements' outer s, or in no orbital, as between the atoms. Most metals' empty p shells aren't projected on, so their neighbours' counts and shares take in part of that weight.", "The d shells of La and U are wide enough to take in part of the neighbours' states, so their weight in the filled states can be too high.", "The f shell of La is empty in the free atom, so its count is mixed in from other states, and its weight in the filled states depends much on the projection.", "The remaining notes are on the crystal's structure and ground state.", "The ground state's moments on uranium are the spins alone, without the orbital moments that spin–orbit coupling brings. The real moments on uranium, and their order, may be quite different, or they may vanish.", "In our tests on UO₂, CeO₂ and CeF₃, the gap in r²SCAN+U was about 1 to 3 eV too narrow (against the measured gaps in Chen and Kaltsoyannis, J. Phys. Chem. C 126, 11426, 2022; Lukens et al., Chemical Science, 2023; and Itoh et al., Journal of Luminescence, 2009).", "With spin–orbit coupling a gap in r²SCAN+U is usually too narrow, so it needn't be nearer the real one than the gap without.", "r²SCAN+U can choose the wrong magnetic order, or give one to a crystal that really has none."], "caution": "The crystal's structure or ground state is in some doubt; see the notes after the results.", "structure": {"cell": {"a": 5.494, "c": 10.098}, "sites": [["La", "2b", 0, 0, 0], ["U", "2c", "1/3", "2/3", 0.25], ["Ti", "2d", "2/3", "1/3", 0.25], ["O", "12i", 0.023, 0.3753, 0.6427]], "relaxed_in": "r²SCAN+U (U = 1 eV on uranium and 1.4 eV on Ti)", "starting_structure": "a calculated one from the Alexandria database"}, "values": {"filled_shells": {"La 5d": {"electrons_per_atom": 1.0, "centre_eV": -3.82, "lower_mark_eV": -4.9, "upper_mark_eV": -2.2}, "La 4f": {"electrons_per_atom": 0.2, "centre_eV": -2.84, "lower_mark_eV": -4.3, "upper_mark_eV": -1.7}, "U 6d": {"electrons_per_atom": 1.5, "centre_eV": -4.33, "lower_mark_eV": -5.0, "upper_mark_eV": -2.7}, "U 5f": {"electrons_per_atom": 2.6, "centre_eV": -1.69, "lower_mark_eV": -3.9, "upper_mark_eV": 0.0}, "Ti 3d": {"electrons_per_atom": 1.9, "centre_eV": -4.11, "lower_mark_eV": -4.9, "upper_mark_eV": -2.7}, "O 2p": {"electrons_per_atom": 4.7, "centre_eV": -3.24, "lower_mark_eV": -4.8, "upper_mark_eV": -1.8}}, "shares_within_0.3_eV_of_the_valence_band_top_percent": {"U 5f": 95, "O 2p": 4}, "shares_within_0.3_eV_of_the_conduction_band_bottom_percent": {"Ti 3d": 51, "U 5f": 35, "O 2p": 7, "La 5d": 2, "La 4f": 1, "U 6d": 1, "the rest": 2}, "shares_of_the_highest_filled_state_percent": {"U 5f": 94, "O 2p": 5, "the rest": 1}, "shares_of_the_lowest_empty_state_percent": {"Ti 3d": 44, "U 5f": 42, "O 2p": 6, "La 5d": 3, "U 6d": 2, "La 4f": 1, "the rest": 2}, "other_spins_edge_below_the_valence_band_top_eV": 1.2, "other_spins_edge_above_the_conduction_band_bottom_eV": 0.18, "top_and_bottom_have_opposite_spins": false}, "ground_state": {"method": "r²SCAN+U", "program": "dft", "energy_above_hull_meV_per_atom": 59, "magnetic_order": "ferromagnetic", "kind_of_order_is_decided_in_this_method": false}, "notes_on_the_results": {"notes": ["The remaining notes are on the crystal's structure and ground state.", "The magnetic order is undecided, since the lowest states are too close to rank with confidence.", "The electrons with a U may settle in several states, and this is the lowest that a search found in this cell."]}, "run_times": {"this_property": ["r²SCAN+U single point with density of states (18 atoms, 108 k-points, 864-point k-mesh for the density of states, spin-polarised): 66 s on 16 vCPUs (Intel Xeon)."]}}